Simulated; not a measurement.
{"formula": "AgZn3GaS5", "space_group": "P1", "property": "point defect", "of": {"defect": "Ga vacancy", "site": ["Ga", "1a", 0.0052, 0.1915, 0.6002]}, "method": {"name": "r²SCAN supercell at one k-point, searched from several starting structures in PBEsol, corrected for its size, and set against HSE06's band edges", "program": "VASP 6.6.1, with our DFT code for the band edges and the permittivity, and pydefect 0.10.1 for the correction", "known_error": "This sort of defect wasn't checked systematically, but donors' levels deeper than 0.1 eV were 0.4 eV from measured ones on average, and anion vacancies' 0.6 eV, and localised holes were up to 0.8 eV too deep; formation energies were 0.5 eV off for Schottky and Frenkel pairs, nearly all in halides, and a like calculation of neutral oxygen vacancies was 0.8 eV off."}, "notes": ["The remaining notes are on the crystal's structure and ground state.", "r²SCAN puts Cu's and Ag's filled d levels too high, so such a compound's gap is typically 0.6 to 1.1 eV too narrow, and can close."], "caution": "Some of these results are doubtful; see the notes after them.", "structure": {"cell": {"a": 6.339, "b": 6.667, "c": 10.193, "alpha": 70.97, "beta": 90, "gamma": 89.96}, "sites": [["Ag", "1a", 0, 0, 0], ["Ag", "1a", 0.4981, 0.1329, 0.4015], ["Zn", "1a", 0.0056, 0.7866, 0.407], ["Zn", "1a", 0.0064, 0.4077, 0.1982], ["Zn", "1a", 0.497, 0.3434, 0.9973], ["Zn", "1a", 0.5087, 0.9243, 0.8072], ["Zn", "1a", 0.512, 0.5241, 0.6027], ["Zn", "1a", 1.0029, 0.596, 0.8029], ["Ga", "1a", 0.0052, 0.1915, 0.6002], ["Ga", "1a", 0.5057, 0.7268, 0.2027], ["S", "1a", 0.1007, 0.1283, 0.4016], ["S", "1a", 0.1356, 0.5154, 0.6051], ["S", "1a", 0.1349, 0.3567, 1.0011], ["S", "1a", 0.1393, 0.9303, 0.784], ["S", "1a", 0.1457, 0.7206, 0.2161], ["S", "1a", 0.6025, 0.9985, 0.0085], ["S", "1a", 0.6338, 0.6, 0.7976], ["S", "1a", 0.6369, 0.7737, 0.4], ["S", "1a", 0.6377, 0.4181, 0.1877], ["S", "1a", 0.6456, 0.1926, 0.6179]], "relaxed_in": "r²SCAN", "starting_structure": "a calculated one from the Materials Project"}, "values": {"host_band_gap_eV": 2.85, "stable_charges": [2, 1, -1, -2, -3], "further_charges_may_be_stable": true, "transition_levels": [{"charges": "+2/+1", "above_valence_band_eV": 0.15, "below_conduction_band_eV": 2.7}, {"charges": "+1/-1", "above_valence_band_eV": 0.91, "below_conduction_band_eV": 1.94}, {"charges": "-1/-2", "above_valence_band_eV": null, "below_conduction_band_eV": null}, {"charges": "-2/-3", "above_valence_band_eV": 1.83, "below_conduction_band_eV": 1.03, "kind": "hole localised at the defect"}], "formation_energy_with_fermi_level_at_valence_band_top_eV": {"+2": 1.39, "+1": 1.54, "0": 2.48, "-1": 3.37, "-2": 4.98, "-3": 6.81}, "formation_energy_with_fermi_level_in_mid_gap_eV": 1.94, "growth_for_these_energies": {"favours_the_defect": "most", "chemical_potentials_from_elements_at_0_K_eV": {"Ga": -2.29}, "in_equilibrium_with": ["the phases into which the crystal would decompose, in its place", "solid AgGaS₂ from the Materials Project", "solid AgS₂ (structure by analogy)"]}, "opposite_growth": {"chemical_potentials_from_elements_at_0_K_eV": {"Ga": -0.94}, "in_equilibrium_with": ["the phases into which the crystal would decompose, in its place", "elemental Ag", "solid ZnS from the Materials Project", "solid AgGaS₂ from the Materials Project", "solid ZnGa₂S₄ from the Materials Project"], "adds_to_formation_energy_eV": 1.35}, "unpaired_electrons": {"+2": 1, "+1": 0, "-1": 0, "-2": 1, "-3": 0}, "capture_of_a_carrier": {"charge_before": -2, "captures": "electron", "zero_phonon_line_eV": 1.03, "relaxation_energy_eV": 0.32, "mean_phonon_energy_meV": 26, "huang_rhys_factor": 12.3, "classical_barrier_to_nonradiative_capture_eV": 0.39, "emission_peak_if_radiative_eV": 0.71, "emission_width_at_300_K_eV": 0.31}}, "ground_state": {"method": "r²SCAN", "program": "our DFT code", "energy_above_hull_meV_per_atom": 13, "magnetic_order": "none"}, "notes_on_the_results": {"notes": ["Charges from +3 to −3 were calculated, in a supercell of 80 atoms whose images lie 12.0 Å apart. There, at one mean-value k-point, away from Γ, VASP relaxed 46 defect structures with PBEsol, and then, with r²SCAN, the best at each charge that the defect held. A relaxation stops, often at its first step in the second functional, once it is predicted to gain under 4 meV more in the first or 8 meV in the second, and that gain is counted. One that runs out of steps may have up to 50 meV left. The size correction (after Kumagai and Oba) uses a static permittivity of 8.5 to 8.9 by axis. Of two sites it is on the one that is lowest at a charge of −3, by 0.40 eV in PBEsol. Its other charges were started only there, and on another site its levels may differ.", "Aligned by the mean electrostatic potential, HSE06's valence-band top lies 0.48 eV below r²SCAN's, and its conduction-band bottom 0.21 eV above r²SCAN's, whose gap is 2.16 eV with the supercell's settings. Unless it is said below, a deep level stays put while those edges move, so its depth changes by that edge's shift.", "The level (+1/−1) takes more than one electron at once, but there the charge 0 lies 0.02 eV higher, so near that a negative U isn't shown. The level (−1/−2) isn't settled, since if the localised hole comes out too deep, it comes out too near the valence band. The crossing (−1/−3) doesn't depend on that, and lies 1.72 eV above the valence-band top. At the level (−2/−3) the hole is localised on a single S (one with 1 Ag and 2 Zn neighbours). Its energy is taken from the orbital that it empties, in the distorted cell with that orbital filled, since r²SCAN would spread it out, and moves with the valence-band top from r²SCAN to HSE06.", "At a charge of −3, its 4 nearest S (at first 2.27 to 2.33 Å away) move about 0.05 Å inwards. At a charge of −1, one S atom nearby moves 1.0 Å, and then has 1 S at 2.11 Å, 1 Zn at 2.32 Å and 1 Ag at 2.49 Å, while one other S atom moves 0.6 Å. At a charge of +1, one S atom nearby moves 2.0 Å, into the empty site, and then has 2 S at 2.08 to 2.10 Å. At a charge of +2, with one unpaired electron and 69% of the atoms' spin on two S, one S atom nearby moves 2.2 Å, into the empty site, and then has 2 S at 2.07 to 2.10 Å. At a charge of −2 the defect has the localised hole. 49% of its orbital is on one S, with 15% on one Ag nearby. The S's 2 bonds to Zn, of 2.23 Å, lengthen by 0.08 Å, and its bond to Ag, of 2.46 Å, hardly changes. The S moves 0.22 Å relative to those neighbours.", "These energies put the crystal 13 meV per atom above its competing phases of other formulas, which is within the functional's error, so it is taken as level with them, which narrows the chemical potentials' range or fixes them.", "At a charge of −2 the defect can capture an electron from the conduction-band bottom, which frees 1.03 eV. The atoms then move, by 3.1 amu^½ Å in mass-weighted distance, and give 0.32 eV to phonons, so the emission peaks at 0.71 eV. Of that relaxation, 0.10 eV is the correction for the cell's size, mostly for the ions' polarisation beyond it. The motion and its forces are only those within the cell. By the forces that set off that motion, the phonons' mean energy is 26 meV, and so the Huang–Rhys factor is 12. That makes the band 0.21 eV wide at half its height in the cold, and 0.31 eV at 300 K. The two states' parabolas cross 0.39 eV up, which is the classical barrier to capture without light. Any error in HSE06's gap passes into these energies. Stiff modes rule the phonons' mean energy, so the Huang–Rhys factor is a lower bound. In our tests in GaN, this method's emission peaks were 0.15 to 0.9 eV too low.", "At a charge of −1 or above, the vacancy's holes can bond the anions around it in many ways. So further starting structures brought those anions together, or moved one towards the empty site. The most promising new structures, if any, were also relaxed in r²SCAN, and count where it finds them clearly lower. A still lower one isn't ruled out. That near the valence-band top, and at so high a charge, (+2/+1) may not lie in the gap at all, given the error of the correction for the cell's size.", "With the Fermi level at the conduction-band bottom, Zn on Ga's site and a distant vacancy of Zn together cost 1.8 eV less, so there this vacancy may turn into such a pair.", "These numbers aren't settled, and are only for information. With the Fermi level at the valence-band top, the formation energy came out at 1.78 eV at a charge of +3. Counted from the valence-band top, the runs put the level (−1/−2) at 1.61 eV.", "With the Fermi level less than 0.59 eV below the conduction-band bottom its energy is below zero, so it would form until it had pushed the Fermi level back.", "The size correction reaches 2.1 eV, so the energy at a charge of −3 is less sure. The level (+2/+1) lies inside r²SCAN's own valence band, and would leave the gap if it moved with that edge to HSE06's. The charge −2 is stable by only 0.11 eV, which is within this method's error, so it may not be stable at all. Only the nearest neighbours are listed, so longer bonds may be left out. HSE06 often makes so wide a gap too narrow, by a few tenths of an eV or, in the widest, by over 2 eV, so levels may lie further from one edge or both than is given, and one just inside the true gap may be missed. The edges' error also passes into the formation energies of charged states, and of those with a shallow or localised carrier."]}, "run_times": {"this_property": ["Our DFT code, r²SCAN single point (20 atoms, 24 k-points): 15 s on 4 vCPUs (AMD EPYC 9R45).", "Our DFT code, HSE06 single point (20 atoms, 24 k-points): 3.4 min on 16 vCPUs (AMD EPYC).", "Our DFT code, r²SCAN single point with band energies (20 atoms, 75 k-points, bands at 4 k-points): 51 s on 4 vCPUs (AMD EPYC 9R45).", "Our DFT code, r²SCAN DFPT Γ-point phonons, permittivity and Born charges with their ground state (20 atoms, 36 k-points, further k-points of its own for the field's response): 3.8 min on 16 vCPUs (AMD EPYC).", "pydefect, finite-size charge corrections, 61 runs: 2 to 7 s each on 4 vCPUs, summing to 3.0 min.", "Its runs, timed or not, include those on the perfect crystal, and any on an element, but not those behind its hull of competing phases."]}}